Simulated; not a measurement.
{"formula": "Co2VGa", "space_group": "Fm-3m", "property": "relaxed structure and ground state", "method": {"name": "r²SCAN+D3", "program": "dft", "in_general": "The crystal is relaxed with density functional theory in a plane-wave PAW code, using r²SCAN+D3, with spin. That is r²SCAN, a meta-GGA functional, with the D3(BJ) correction for dispersion forces. DFT starts from a learned potential's guess (PET-MAD or PET-OMat) where that lies near the starting structure, and from the starting structure too where the guess goes far. A few collinear magnetic orders are tried wherever a moment survives, and the relaxation keeps the starting symmetry unless such an order lowers it. All this is at 0 K, for perfectly ordered crystals, without zero-point energy, spin–orbit coupling or a Hubbard U. D3 adds an attraction between pairs of atoms, whose strength goes by their elements and their numbers of neighbours. It is used with Becke–Johnson damping and without its three-body term. D4 has one, but its pair terms differ too, since they depend on charges and have other fitted numbers. In the binding between layers, chains or molecules, that difference outweighed the triples in about half of 38 crystals that we compared. For some elements the pairs' strength can change abruptly with the number of neighbours, which put steps of up to 75 meV per atom in the energies of their measured crystals as we scaled the cells. Such steps turned up with Cr, Mn, Fe, Co, Ni, Ge, Mo, Tc, Ru, Pd, In, Sn, W, Re, Tl and Pb, though seldom with some of them.", "caveats": ["r²SCAN puts the magnetic metals Cr, Fe and Co too low in energy beside many of their compounds, so one that has been made can seem unstable, most of all where that element is among its competing phases. In our tests, the formation energies of CoSb, Co₂P, Zr₂Co, HfCo₂, FeGe, FeSi and Cr₃Si lay about 0.1 to 0.2 eV per atom above measured ones, but those of Pt's alloys with Cr or Fe (CrPt₃, FePt, FePt₃ and Fe₃Pt) lay about as far below."]}, "notes": ["r²SCAN puts the magnetic metals Cr, Fe and Co too low in energy beside many of their compounds, so one that has been made can seem unstable, most of all where that element is among its competing phases. In our tests, the formation energies of CoSb, Co₂P, Zr₂Co, HfCo₂, FeGe, FeSi and Cr₃Si lay about 0.1 to 0.2 eV per atom above measured ones, but those of Pt's alloys with Cr or Fe (CrPt₃, FePt, FePt₃ and Fe₃Pt) lay about as far below.", "The dispersion term of r²SCAN+D3 can change abruptly with an atom's number of neighbours. As we scaled measured crystals' cells, this put steps of up to 15 meV per atom in the energies of some with Co. We didn't check this crystal or its elements' references for such a step. One could make its cell and energy wrong."], "structure": {"cell": {"a": 5.689}, "sites": [["Co", "8c", 0.25, 0.25, 0.25], ["V", "4a", 0, 0, 0], ["Ga", "4b", 0.5, 0.5, 0.5]], "relaxed_in": "r²SCAN+D3", "starting_structure": "a measured one from the Crystallography Open Database", "before_relaxation": {"space_group": "Fm-3m", "cell": {"a": 5.782}, "sites": [["Co", "8c", 0.25, 0.25, 0.25], ["V", "4a", 0, 0, 0], ["Ga", "4b", 0.5, 0.5, 0.5]]}}, "values": {"volume_Å3_per_atom": 11.51, "density_g_per_cm3": 8.61, "formation_energy_eV_per_atom": -0.339, "band_gap_eV": 0.0, "magnetic_order": "ferromagnetic", "net_spin_moment_μB_per_formula_unit": 2.0, "largest_atomic_spin_moment_μB": 1.1}, "measured": ["Measured at an unlisted temperature: a = 5.782 Å (Dopovidi Akademii Nauk Ukrains'koi RSR, page 1329, 1962; COD 1524871). The relaxed volume is 4.8% smaller."], "notes_on_the_results": {"notes": ["Relaxed Co₂VGa: space group Fm-3m, 4 atoms in the primitive cell, 11.51 Å³ per atom, 8.61 g/cm³", "Neighbours: Co has 4 V at 2.46 Å, 4 Ga at 2.46 Å and 6 Co at 2.84 Å. V has 8 Co at 2.46 Å and 6 Ga at 2.84 Å. Ga has 8 Co at 2.46 Å and 6 V at 2.84 Å.", "Formation energy: −0.339 eV per atom, from ferromagnetic fcc Co (space group Fm-3m; r²SCAN+D3 puts this form 24 meV per atom lower than hcp Co), bcc V (space group Im-3m) and α-Ga (space group Cmce).", "Magnetism: ferromagnetic, with a net moment of 2.00 μB per formula unit (μ₀M = 0.506 T). The moments within atomic spheres, whose radii are about 0.4 of each atom's shortest bond and so grow with it, are Co 1.10 μB.", "This is the lowest state found from eight collinear starts. On the structure relaxed from parallel spins, rougher runs with fewer k-points give the states these energies in meV per Co, by the share of Co–Co pairs that are opposed: parallel, 0; 1/6 at 2.84 Å, +47; 1/3 at 2.84 Å, +110; half at 2.84 Å, +115; all at 2.84 Å, +289. With each relaxed and with the full k-points, the best other state of short period lies 98 meV per Co higher. An order that turns over less often, as with two layers up and two down, or unevenly, as with one spin in four, lies closer to parallel spins, at +42 meV per Co with the full k-points, but isn't counted as the best other state. The list leaves out further states, from +129 up.", "Band gap (r²SCAN+D3): none, so it is a metal. Its electrons could fill whole bands, but these overlap the next by at least 0.85 eV. The density of states at the Fermi level, averaged over about 0.1 eV, is 0.28 per eV per atom. Its spin polarisation is 100%, in favour of the majority spin. It is a half-metal: the minority spin has a gap of 0.42 eV, with the Fermi level 0.18 eV above the gap's lower edge."]}, "run_times": {"this_calculation": ["r²SCAN+D3 single point, 11 runs: from 4 s (4 atoms, 9×9×9 k-mesh, light settings) to 39 s (8 atoms, 864 k-points, spin-polarised) on 4 vCPUs (Intel Xeon), summing to 3.1 min.", "r²SCAN+D3 single point (16 atoms, 432 k-points, spin-polarised): 16 s on 16 vCPUs (Intel Xeon).", "r²SCAN+D3 relaxation (4 atoms, 9×9×9 k-mesh, spin-polarised, 5 steps): 10 s on 4 vCPUs (Intel Xeon).", "r²SCAN+D3 relaxation, 5 runs (spin-polarised): from 8 s (4 atoms, 17×17×17 k-mesh, 4 steps) to 28 s (16 atoms, 432 k-points, 5 steps) on 16 vCPUs, summing to 88 s.", "r²SCAN+D3 single point (4 atoms, 9×9×9 k-mesh, spin-polarised, light settings): 11 s on 4 vCPUs (Intel Xeon).", "r²SCAN+D3 single point with band energies, 2 runs (4 atoms, 17×17×17 k-mesh, spin-polarised): 18 s (bands at 5 k-points) and 29 s (bands at 145 k-points) on 4 vCPUs (Intel Xeon).", "s-dftd3, D3 dispersion energies at several volumes (4 atoms): 1 s on 4 vCPUs (AMD EPYC).", "Together these used 45 vCPU-minutes."]}}